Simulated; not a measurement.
{"formula": "CsK4Cl5", "space_group": "Immm", "property": "effective masses", "method": {"name": "r²SCAN+rVV10 without spin–orbit coupling or phonons, as the bare bands' conductivity masses, averaged over each edge's carriers at 300 K", "program": "The DFT code and BoltzTraP2 26.3.1", "known_error": "In our tests against HSE06 with spin–orbit coupling, r²SCAN's mean masses were 8% off for the electrons of 12 semiconductors and 13% off for the holes of nine, which were mostly too light."}, "notes": ["A carrier's mass is the harmonic mean over directions.", "The distance to the next band is the least at one k-point, among the states within 0.1 eV of the edge.", "Values are capped at 50 mₑ. A heavier mass is only rough, and the interpolation's noise can make it far too light.", "Coordinates of k are in the reciprocal axes of the conventional cell.", "The remaining notes are on the crystal's structure and ground state.", "The gap of a halide in r²SCAN+rVV10 is typically 25 to 35% too narrow, by our tests."], "values": {"electron_mass_mₑ": 0.45, "electron_masses_by_direction_mₑ": {"along a": 0.43, "along b": 0.45, "along c": 0.47}, "electron_density_of_states_mass_mₑ": 0.45, "effective_density_of_conduction_states_at_300_K_per_cm3": 7.5e+18, "conduction_bottom_at": "Γ", "distance_to_the_next_conduction_band_eV": 0.82, "hole_mass_mₑ": 1.3, "hole_masses_by_direction_mₑ": {"along b": 0.45, "along a": 38, "along c": "over 50"}, "hole_density_of_states_mass_mₑ": 5.5, "effective_density_of_valence_states_at_300_K_per_cm3": 3.2e+20, "valence_top_at": "zone-boundary point k = (0.5, 0, 0.5)", "distance_to_the_next_valence_band_eV": 0.01}, "structure": {"cell": {"a": 4.476, "b": 6.444, "c": 22.667}, "sites": [["Cs", "2a", 0, 0, 0], ["K", "4i", 0, 0, 0.2058], ["K", "4i", 0, 0, 0.3977], ["Cl", "2d", 0.5, 0, 0.5], ["Cl", "4j", 0.5, 0, 0.1124], ["Cl", "4j", 0.5, 0, 0.3022]], "relaxed_in": "r²SCAN+rVV10", "starting_structure": "a calculated one from the Alexandria database"}, "ground_state": {"method": "r²SCAN+rVV10", "program": "dft", "energy_above_hull_meV_per_atom": 27, "magnetic_order": "none"}, "notes_on_the_results": {"notes": ["Holes, whose edge lies at the zone-boundary point k = (0.5, 0, 0.5): 0.45 mₑ along b, 38.5 along a and 180 along c, with a harmonic mean of 1.34. Their density-of-states mass, with all bands and valleys, is 5.50 mₑ. At the edge's own wavevector, the next band lies 0.20 eV lower. Among the states within 0.1 eV of the edge, that vertical distance falls to about 0.01 eV."]}, "run_times": {"this_property": ["r²SCAN+rVV10 single point with band energies, 2 runs (10 atoms, 25 k-points): 10 s (bands at 1 k-point) and 13 s (bands at 40 k-points) on 4 vCPUs (Intel Xeon).", "r²SCAN+rVV10 single point with band energies, 5 runs (10 atoms, 25 k-points): from 8 s (bands at 178 k-points) to 18 s (bands at 320 k-points) on 16 vCPUs (Intel Xeon), summing to 67 s.", "BoltzTraP2, band interpolation and Boltzmann transport (10 atoms, 10 bands, 678 irreducible k-points): 20 s on 4 vCPUs (AMD EPYC).", "Together these used 21 vCPU-minutes."]}}